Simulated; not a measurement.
{"formula": "Sc2(SO3)3", "space_group": "P6_3/m", "property": "large polarons", "method": {"name": "r²SCAN, by Fröhlich's model and Feynman's solution of it, from the band masses, the Born charges and the vibrations at Γ", "program": "dft", "known_error": "In our tests on six simple semiconductors and halides, the electrons' coupling lay within 20% of the value that follows from measurements in five (listed by Devreese, arXiv:cond-mat/0004497) and was half of it in CuCl (whose measured phonon we took from memory), and holes, edges of d or f bands and compounds of Pb, Bi or Po weren't tested."}, "notes": ["Masses are in electron masses, at the polar phonons' energy from each band edge, and α is the Fröhlich coupling. The model leaves out short-range forces, which can trap a carrier whatever its α.", "Here k is in the reciprocal vectors of the cell that is given.", "The remaining notes are on the crystal's structure and ground state.", "The gap in r²SCAN is typically 20 to 30% too narrow, by our tests."], "values": {"electron_frohlich_coupling": 4.02, "electron_polaron_binding_meV": 332, "electron_polaron_mass_m_e": 5.9, "hole_frohlich_coupling": null, "hole_polaron_binding_meV": null, "hole_polaron_mass_m_e": null, "mean_longitudinal_polar_phonon_meV": 78}, "structure": {"cell": {"a": 8.07, "c": 7.599}, "sites": [["Sc", "4f", "1/3", "2/3", 0.0425], ["S", "6h", 0.3162, 0.0345, 0.25], ["O", "6h", 0.1306, 0.4973, 0.25], ["O", "12i", 0.1516, 0.7259, 0.5903]], "relaxed_in": "r²SCAN", "starting_structure": "a guess, made by putting other elements into another crystal's structure, and relaxing or resizing it with learned potentials"}, "ground_state": {"method": "r²SCAN", "program": "dft", "energy_above_hull_meV_per_atom": 107, "magnetic_order": "none"}, "notes_on_the_results": {"notes": ["ε∞ is 2.97 and ε₀ is 7.61, and 1/ε∞ − 1/ε₀, as a mean over directions, is 0.206. The longitudinal polar modes that screen most lie between 52 and 137 meV.", "Electrons, at Γ: the conductivity mass is 1.8, and α uses ⟨√m⟩² = 2.1. Summed over the polar modes, α is 4.02, and with a mean phonon of 78 meV the length √(ħ/2mω) is 4.9 Å. The polaron is bound by 332 meV, and its mass is 5.9. With the band's anisotropy, the coupling adds to the polaron's mass, to first order, as α = 5.02 would in a round band. By direction and band, the masses run from about 0.78 to 4.0 or more, so one mass stands for them only roughly. So heavy a carrier, with so short a length, may really be a small polaron, which this model doesn't describe. The band is no ellipsoid, and by a rough estimate its warping could change the polaron's mass by a tenth to a fifth.", "Holes, at a point near k = (0.4, 0.2, 0): by our interpolation, one of their bands is flat, or curves the other way, in some direction, so no mass is given, and the model isn't applied.", "Each band within 0.12 eV of an edge is calculated out to 0.4 Å⁻¹ from it, and interpolated smoothly between the calculated directions. The conductivity mass is from the carriers' mean squared speed in those bands, by Boltzmann's weights. Their kT is set to two fifths of the phonons' energy, so that a parabolic band's current would be carried at that energy.", "For the coupling and the range of masses, a band is taken as a parabola in each direction, which understates α and the polaron's mass where it flattens further out. Where it doesn't reach the phonons' energy, the parabola is fitted where it comes nearest to that, and is rough. In the coupling, a split-off band counts by its Boltzmann factor at 300 K, or is left out if it's over 0.04 eV away and flat in some direction. A polaron's mass is the conductivity mass times the factor that Feynman's whole solution gives for the ellipsoid that best fits its band."]}, "run_times": {"this_property": ["r²SCAN DFPT Γ-point phonons, permittivity and Born charges with their ground state (28 atoms, 3×3×3 k-mesh, further k-points of its own for the field's response): 48 s on 16 vCPUs (Intel Xeon).", "r²SCAN single point with band energies, 2 runs (28 atoms, 3×3×3 k-mesh): 15 s (bands at 49 k-points) and 28 s (bands at 196 k-points) on 16 vCPUs (Intel Xeon).", "Together these used 24 vCPU-minutes."]}}